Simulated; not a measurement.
{"material": "Yb on α-Ga₂O₃(11-20)", "family": "contacts to zinc oxide and gallium oxide", "design": {"semiconductor": "alpha-Ga2O3", "face": "(11-20)", "contact": "Yb"}, "name": "Yb on α-Ga₂O₃(11-20)", "semiconductor": "alpha-Ga2O3", "semiconductor_face": "(11-20)", "contact": "Yb", "contact_structure": "fcc", "contact_space_group": "Fm-3m", "spin": "none, so any magnetic order is left out", "terminating_element": null, "segregated_element": null, "method": "Periodic cells of alternating semiconductor and contact, each with two interfaces and its own orientation of the contact, which takes the strain. The learned potential PET-MAD chose each cell's endings and arrangement. Our DFT code then relaxed all but the semiconductor's middle in r²SCAN (PAW, 480 eV). A barrier joins r²SCAN's Fermi level to the bulk's HSE06 band edges through the electrostatic potential in that middle, with spin–orbit coupling in the valence edge. It and the interface energy are means of the cell's two interfaces. The interface energy is against the bulk semiconductor and the strained contact, whose strain energy is r²SCAN's, at the chemical potentials given, which are in the middle of any range that is left free, and against the pure element for any added atoms. What any stress in that crystal adds to their difference is taken out. The comparison with measurements doesn't test that strain energy. The interface energy with no reservoir has each cell at the potentials that favour it least, of those that the two crystals allow. A relaxation has settled once its forces are under 0.12 eV/Å and the next step promises under 0.03 eV, or once they are under 0.35 eV/Å and two steps have gained under 0.03 eV.", "check_against_measurements": {"summary": "This method failed its comparison with measurements on such contacts. Against published electron barriers of 28 contacts on ZnO and β-Ga₂O₃, it was 0.57 eV off (root mean square), and 0.28 eV too low on average. The difference between two contacts was 0.75 eV off, which is worse than the 0.25 eV of predicting none, as it makes barriers vary with the metal far more than measured ones do. Compounds and interface energies are unchecked. That comparison came before the search was made to favour stoichiometric faces, and a rerun of most of its cases was still worse than predicting none. The calculated gaps of ZnO and β-Ga₂O₃ are only 2.50 and 4.19 eV, against a measured 3.35 (as quoted in Allen's thesis, University of Canterbury, 2008) and 4.88 (as quoted by Mock et al., Physical Review B 96, 245205, 2017), so hole barriers are probably too low. So these values are this method's, and aren't known to be a real contact's.", "properties": {}}, "notes": ["every interface is clean and at 0 K; the search lets the outer 3 to 4 Å of each crystal mix, which for a reactive metal can take up most or all of the contact, as that may be only 11 Å thick", "the search is short and can miss the lowest arrangement, and the barriers have no image lowering or band bending", "the k-mesh is shifted to leave out the zone's centre, so states at a band's very edge aren't sampled; a negative barrier means that the Fermi level lies in the band, and its size is rough", "VASP supplied the band edges' small steps from the k-mesh to the true extrema, and the spin–orbit shift", "in choosing the cells, any more or less O than a stoichiometric face has was priced at whichever end of the semiconductor's range of chemical potentials favours it least"], "caution": "Some of these results are doubtful; see the notes after them.", "electron_barrier_eV": -0.08, "hole_barrier_eV": 4.71, "hse06_band_gap_eV": 4.62, "interface_energy_J_per_m2": -7.6, "interface_energy_with_no_reservoir_J_per_m2": -4.39, "values_are": "means over the cells", "cells_without_a_result": 0, "barrier_standard_error_eV": 0.27, "barrier_standard_error_is": "from the 0.27 eV by which such a contact's cells usually scatter", "chemical_potentials_against_the_elements_eV": {"Ga": -2.59, "O": -1.72, "Yb": 0.0}, "cells": [{"contact_face": "(110)", "contact_strains_percent": [5.5, -4.2], "area_angstrom2": 38.7, "formula": "Ga32O57Yb14", "electron_barrier_eV": -0.08, "hole_barrier_eV": 4.71, "interface_energy_J_per_m2": -7.6, "rough_electron_barriers_at_the_semiconductors_upper_and_lower_faces_from_the_field_in_its_middle_eV": [-0.33, 0.17], "depth_of_the_deepest_atom_whose_bonding_differs_from_the_bulks_angstrom": 4.3, "k_mesh": [6, 4, 1], "largest_force_eV_per_angstrom": 0.366, "relaxation_settled": false, "thickest_mixed_layer_angstrom": 3.7, "contact_atoms": 14, "contact_atoms_over_3.6_angstrom_from_the_semiconductors": 0, "structure_from_the_learned_potential": {"lattice_angstrom": [[5.325, 0.0, 0.0], [0.659, 7.264, 0.0], [1.655, 2.264, 32.971]], "species": ["O", "O", "O", "Yb", "O", "Yb", "O", "Yb", "Yb", "O", "O", "Ga", "Ga", "Ga", "Ga", "O", "O", "O", "O", "O", "O", "Ga", "Ga", "Ga", "Ga", "O", "O", "O", "O", "O", "O", "Ga", "Ga", "Ga", "Ga", "O", "O", "O", "O", "O", "O", "Ga", "Ga", "Ga", "Ga", "O", "O", "O", "O", "O", "O", "Ga", "Ga", "Ga", "Ga", "O", "O", "O", "O", "O", "O", "Ga", "Ga", "Ga", "Ga", "O", "O", "O", "O", "O", "O", "Ga", "Ga", "Ga", "Ga", "O", "O", "O", "O", "O", "O", "Ga", "Ga", "Ga", "Ga", "O", "O", "Yb", "O", "O", "O", "Yb", "O", "Yb", "Yb", "O", "O", "Yb", "Yb", "Yb", "Yb", "Yb", "Yb"], "cartesian_positions_angstrom": [[3.643, 1.128, -14.726], [4.012, 4.771, -14.606], [1.226, 2.983, -12.95], [4.159, 6.614, -12.905], [1.634, 6.567, -12.928], [3.818, 2.953, -12.911], [4.04, 1.147, -11.616], [1.188, 4.798, -11.293], [1.042, 1.153, -11.174], [4.062, 4.626, -11.099], [1.94, 3.146, -9.842], [3.383, 0.312, -9.004], [3.565, 4.148, -9.333], [1.356, 6.341, -8.746], [1.009, 2.645, -8.347], [4.561, 3.015, -8.228], [3.095, 5.504, -8.13], [1.006, 0.821, -7.968], [0.585, 5.494, -7.217], [3.522, 0.66, -6.992], [2.115, 3.02, -6.945], [4.454, 6.167, -6.25], [3.998, 2.535, -6.33], [1.988, 4.744, -6.184], [1.682, 0.985, -6.158], [3.908, 4.35, -5.58], [2.507, 6.502, -5.481], [5.487, 1.816, -5.335], [2.829, 1.816, -4.742], [1.201, 4.342, -4.498], [5.145, 6.552, -4.514], [1.357, 2.582, -3.738], [4.298, 1.05, -3.738], [4.627, 4.682, -3.738], [1.687, 6.214, -3.738], [0.873, 0.713, -2.982], [4.781, 2.919, -2.982], [3.157, 5.448, -2.76], [5.819, 5.448, -2.225], [3.536, 0.713, -2.003], [2.119, 2.919, -2.003], [4.349, 6.214, -1.246], [1.965, 4.682, -1.246], [1.635, 1.05, -1.246], [4.019, 2.582, -1.246], [3.865, 4.345, -0.489], [2.449, 6.551, -0.489], [5.49, 1.816, -0.267], [2.827, 1.816, 0.267], [1.203, 4.345, 0.489], [5.111, 6.551, 0.489], [1.357, 2.582, 1.246], [4.298, 1.05, 1.246], [4.627, 4.682, 1.246], [1.687, 6.214, 1.246], [0.873, 0.713, 2.003], [4.781, 2.919, 2.003], [3.157, 5.448, 2.225], [0.494, 5.448, 2.76], [3.536, 0.713, 2.982], [2.119, 2.919, 2.982], [4.349, 6.214, 3.738], [1.965, 4.682, 3.738], [1.635, 1.05, 3.738], [4.019, 2.582, 3.738], [3.852, 4.338, 4.514], [2.45, 6.558, 4.488], [5.486, 1.817, 4.762], [2.821, 1.807, 5.323], [1.207, 4.359, 5.515], [5.077, 6.552, 5.511], [1.652, 6.225, 6.152], [4.621, 4.689, 6.211], [1.335, 2.539, 6.254], [4.269, 1.088, 6.305], [0.856, 0.652, 7.017], [4.763, 2.966, 7.064], [3.138, 5.492, 7.201], [5.774, 5.452, 7.867], [1.81, 2.883, 8.056], [3.857, 0.652, 8.158], [2.096, 4.667, 8.587], [4.18, 6.165, 8.821], [0.329, 0.367, 8.822], [5.355, 3.262, 8.909], [3.834, 4.221, 9.456], [2.341, 6.634, 9.545], [2.838, 1.83, 10.059], [0.173, 1.748, 10.134], [1.233, 4.134, 10.221], [4.697, 6.666, 10.586], [2.946, 5.236, 11.379], [3.379, 2.982, 12.166], [0.324, 3.398, 12.201], [5.029, 0.133, 12.453], [1.522, 5.369, 13.236], [0.837, 1.694, 13.894], [2.627, 3.282, 14.361], [2.779, 6.955, 14.592], [5.481, 5.223, 16.518], [5.2, 1.627, 16.384], [3.024, 7.054, 18.313], [2.674, 3.406, 18.324]]}, "structure_relaxed_in_r2scan": {"lattice_angstrom": [[5.325, 0.0, 0.0], [0.659, 7.264, 0.0], [2.331, 3.17, 31.879]], "species": ["O", "O", "O", "Yb", "O", "Yb", "O", "Yb", "Yb", "O", "O", "Ga", "Ga", "Ga", "Ga", "O", "O", "O", "O", "O", "O", "Ga", "Ga", "Ga", "Ga", "O", "O", "O", "O", "O", "O", "Ga", "Ga", "Ga", "Ga", "O", "O", "O", "O", "O", "O", "Ga", "Ga", "Ga", "Ga", "O", "O", "O", "O", "O", "O", "Ga", "Ga", "Ga", "Ga", "O", "O", "O", "O", "O", "O", "Ga", "Ga", "Ga", "Ga", "O", "O", "O", "O", "O", "O", "Ga", "Ga", "Ga", "Ga", "O", "O", "O", "O", "O", "O", "Ga", "Ga", "Ga", "Ga", "O", "O", "Yb", "O", "O", "O", "Yb", "O", "Yb", "Yb", "O", "O", "Yb", "Yb", "Yb", "Yb", "Yb", "Yb"], "cartesian_positions_angstrom": [[2.706, 0.379, -14.675], [3.928, 4.516, -14.25], [1.224, 2.891, -12.668], [3.79, 6.465, -12.717], [1.489, 6.216, -12.706], [3.498, 3.043, -12.524], [4.313, 1.058, -12.318], [0.983, 4.718, -11.114], [0.711, 1.062, -10.997], [4.101, 4.606, -10.964], [2.029, 3.203, -9.781], [3.283, 0.112, -9.144], [3.573, 4.224, -9.186], [1.218, 6.442, -8.751], [1.063, 2.664, -8.324], [4.624, 3.072, -8.155], [3.331, 5.62, -7.988], [1.001, 0.868, -7.91], [0.69, 5.524, -7.168], [3.521, 0.697, -6.978], [2.168, 3.068, -6.929], [4.479, 6.161, -6.323], [4.029, 2.513, -6.352], [2.034, 4.752, -6.128], [1.72, 0.954, -6.148], [3.938, 4.348, -5.54], [2.53, 6.504, -5.412], [5.518, 1.815, -5.306], [2.833, 1.818, -4.704], [1.218, 4.343, -4.457], [5.147, 6.544, -4.505], [1.357, 2.582, -3.738], [4.298, 1.05, -3.738], [4.627, 4.682, -3.738], [1.687, 6.214, -3.738], [0.873, 0.713, -2.982], [4.781, 2.919, -2.982], [3.157, 5.448, -2.76], [5.819, 5.448, -2.225], [3.536, 0.713, -2.003], [2.119, 2.919, -2.003], [4.349, 6.214, -1.246], [1.965, 4.682, -1.246], [1.635, 1.05, -1.246], [4.019, 2.582, -1.246], [3.865, 4.345, -0.489], [2.449, 6.551, -0.489], [5.49, 1.816, -0.267], [2.827, 1.816, 0.267], [1.203, 4.345, 0.489], [5.111, 6.551, 0.489], [1.357, 2.582, 1.246], [4.298, 1.05, 1.246], [4.627, 4.682, 1.246], [1.687, 6.214, 1.246], [0.873, 0.713, 2.003], [4.781, 2.919, 2.003], [3.157, 5.448, 2.225], [0.494, 5.448, 2.76], [3.536, 0.713, 2.982], [2.119, 2.919, 2.982], [4.349, 6.214, 3.738], [1.965, 4.682, 3.738], [1.635, 1.05, 3.738], [4.019, 2.582, 3.738], [3.861, 4.339, 4.477], [2.446, 6.558, 4.468], [5.492, 1.814, 4.738], [2.824, 1.815, 5.302], [1.209, 4.354, 5.474], [5.09, 6.568, 5.476], [1.65, 6.241, 6.164], [4.639, 4.691, 6.182], [1.344, 2.533, 6.271], [4.275, 1.101, 6.322], [0.832, 0.655, 7.045], [4.79, 2.978, 7.016], [3.144, 5.477, 7.131], [5.788, 5.445, 7.788], [1.844, 2.931, 8.037], [3.816, 0.698, 8.114], [2.114, 4.702, 8.596], [4.162, 6.193, 8.714], [0.274, 0.315, 8.947], [5.382, 3.287, 8.884], [3.87, 4.27, 9.389], [2.408, 6.57, 9.482], [2.838, 1.896, 10.048], [0.224, 1.813, 10.065], [1.268, 4.149, 10.231], [4.962, 6.732, 10.345], [3.007, 5.228, 11.346], [3.432, 3.063, 11.992], [0.285, 3.287, 12.119], [5.09, -0.125, 12.37], [1.636, 5.313, 13.135], [0.92, 1.627, 13.614], [2.62, 3.282, 14.033], [2.823, 6.967, 14.234], [5.545, 5.332, 15.967], [5.314, 1.77, 15.813], [3.205, 7.631, 17.609], [2.895, 4.0, 17.764]]}}], "notes_on_the_results": {"notes": ["in cell 1 one or more of the contact's atoms have at least four O neighbours, as in their oxide, which the mixed layer's thickness can miss; the barrier is that of this reacted interface", "in cell 1 the two interfaces together hold much more O than the semiconductor's formula gives, as the search could add and remove atoms; a real contact with less O to draw on could have another barrier", "in cell 1 none of the contact's atoms is clear of the semiconductor's, so the Fermi level is the reacted layer's, which needn't be a metal", "the relaxation of cell 1 stopped before it had settled, so those values aren't a fully relaxed interface's", "Yb's 4f shell is in the valence; the metal's lattice, and so the strain energy that the interface energy rests on, depends on how that shell is treated", "a thin film of so reactive a metal may not keep the strain whose energy is taken out of the interface energy, and that strain energy is worth about 0.06 J/m², or under 1% of the interface energy", "at electron barriers under 0.27 eV the Fermi level is inside r²SCAN's own conduction band, whose electrons may hold the barrier up", "in its cell the two crystals have mixed, so the interface isn't abrupt: the barrier there is that of the mixed layer found, and not of the contact's own crystal and face, and the interface energy includes the heat of that reaction, as far as this thin cell and short search let it go", "the search could add or remove atoms at the chemical potentials given, as if from a reservoir, and the interface energy includes what that gained; had the two crystals been their only source, with pure elements left over, the same cells would give −4.39 J/m², or less if those elements reacted in turn", "the learned potential has this contact's own cell up to 9% from r²SCAN's, so its choice of cells is less sure"]}, "run_times": ["structure search with the learned potential PET-MAD (103 atoms): 570 s on 16 vCPUs (AMD EPYC).", "r²SCAN relaxation in our DFT code (103 atoms): 2,081 s on 16 vCPUs (AMD EPYC).", "r²SCAN single point in our DFT code (103 atoms): 623 s on 16 vCPUs (Intel Xeon).", "r²SCAN relaxation of the bulk contact, strained and unstrained, in our DFT code (1 atoms): 20 s on 4 vCPUs (AMD EPYC)."]}